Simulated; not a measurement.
{"formula": "Cs2CoPt2Se4", "space_group": "Fmmm", "property": "altermagnetism and spin splitting", "method": {"name": "r²SCAN+rVV10", "program": "dft", "known_error": "Its classing of a given order agreed with a second analysis for all 137 antiferromagnets in our tests, so it is as sure as the calculated order and structure."}, "notes": ["In the calculated order, spins are opposed in half of the Co–Co pairs at 6.28 Å and in all at 6.67 Å. The real crystal's pattern can be another.", "The values leave out spin–orbit coupling.", "The remaining notes are on the crystal's structure and ground state.", "r²SCAN's large moments can open a gap in a chalcogenide or pnictide of Fe, Co or Ni that is really a metal, as FeSe is, though a real gap may also be over twice as wide.", "r²SCAN+rVV10 can choose the wrong magnetic order, or give one to a crystal that really has none."], "caution": "The crystal's structure or ground state is in some doubt; see the notes after the results.", "structure": {"cell": {"a": 6.671, "b": 10.647, "c": 14.231}, "sites": [["Cs", "8i", 0, 0, 0.3467], ["Co", "4a", 0, 0, 0], ["Pt", "8e", 0.25, 0.25, 0], ["Se", "16m", 0, 0.1651, 0.111]], "relaxed_in": "r²SCAN+rVV10", "starting_structure": "a calculated one, made by putting other elements into a structure from the Materials Project or the Crystallography Open Database and relaxing it with the learned potential PET-OMat"}, "values": {"is_altermagnet": false, "largest_spin_moment_within_a_sphere_μB": 1.12}, "ground_state": {"method": "r²SCAN+rVV10", "program": "dft", "energy_above_hull_meV_per_atom": 34, "magnetic_order": "antiferromagnetic"}, "notes_on_the_results": {"notes": ["It isn't an altermagnet, since a translation takes one spin's atoms to the other's, which makes the two spins' bands the same at every k-point. None of the orders that were searched is one.", "The remaining notes are on the crystal's structure and ground state.", "In its magnetic order, a distortion strains the crystal by up to 2.4% and shifts atoms by up to 0.04 Å, which is averaged out in the structure that is given."]}}